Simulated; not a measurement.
{"formula": "Ag2HgSiSe4", "space_group": "I-42m", "property": "phonon spectrum", "method": {"name": "harmonic phonons by finite displacements in r²SCAN+rVV10", "program": "Our DFT code for the forces and phonopy 4.13 for the interpolation, with our own scripts for the force constants and sums", "known_error": "In our tests of r²SCAN, 11 of 136 crystals with a measured structure had an imaginary mode, and in 7 crystals whose lowest mode was at 20i to 73i cm⁻¹, VASP's lay within 9 cm⁻¹ of it."}, "notes": ["The force constants are from frozen waves at 4 distinct wavevectors, on a superlattice that is at least 11 Å across.", "The LO–TO splitting is from Born charges and ε∞ found by perturbation theory in our DFT code with r²SCAN.", "The optical frequencies at Γ are without the shift of the longitudinal modes.", "The zone's boundary is listed only where a wave doubles the cell.", "The dispersion's lines are in the reciprocal axes of the conventional cell, and run from Γ up to the wave that doubles the primitive cell. A point with * is interpolated, which is least sure for the lowest branches, and can make a real mode imaginary. At ζ = 0 the longitudinal modes have their shift for that direction.", "A negative frequency is an imaginary one.", "Wavevectors q are in the reciprocal axes of the conventional cell.", "The values leave out spin–orbit coupling.", "The remaining notes are on the crystal's structure and ground state.", "r²SCAN+rVV10 puts Cu's and Ag's filled d levels too high, so such a compound's gap is typically 0.6 to 1.1 eV too narrow, and can close."], "caution": "Some of these results are doubtful; see the notes after them.", "structure": {"cell": {"a": 5.823, "c": 11.99}, "sites": [["Ag", "4d", 0, 0.5, 0.25], ["Hg", "2a", 0, 0, 0], ["Si", "2b", 0, 0, 0.5], ["Se", "8i", 0.2201, 0.2201, 0.3835]], "relaxed_in": "r²SCAN+rVV10", "starting_structure": "a calculated one, made by putting other elements into a structure from the Materials Project or the Crystallography Open Database and relaxing it with the learned potential PET-OMat"}, "values": {"has_imaginary_modes": true, "most_imaginary_frequency_cm-1": -13, "most_imaginary_at": "q = (0, 0, 1)", "highest_frequency_cm-1": 425, "optical_frequencies_at_gamma_cm-1": [8, 8, 34, 41, 60, 60, 110, 110, 127, 150, 158, 158, 167, 172, 172, 172, 190, 219, 377, 377, 411], "highest_longitudinal_frequency_at_gamma_cm-1": 419, "frequencies_at_zone_boundary_cm-1": {"q = (0, 0, 1)": [-13, 16, 16, 23, 23, 34, 59, 59, 90, 106, 124, 124, 153, 153, 168, 169, 169, 169, 171, 176, 219, 384, 384, 418], "q = (1/2, 1/2, 0)": [13, 24, 25, 26, 30, 44, 48, 59, 88, 117, 127, 127, 146, 146, 154, 161, 164, 173, 180, 187, 221, 384, 397, 425], "q = (1/2, 0, 1/2)": [14, 22, 24, 30, 35, 52, 59, 61, 87, 112, 117, 123, 141, 149, 162, 164, 175, 176, 180, 181, 218, 386, 393, 402]}, "dispersion_cm-1": {"(ζ, 0, 0)": {"ζ = 0": [0, 0, 0, 8, 11, 34, 41, 60, 61, 110, 127, 127, 150, 158, 158, 167, 172, 172, 174, 190, 219, 377, 395, 411], "ζ = 1/4*": [13, 15, 22, 25, 33, 44, 46, 61, 62, 111, 123, 126, 148, 151, 153, 171, 173, 176, 178, 186, 218, 381, 396, 405], "ζ = 1/2*": [13, 19, 29, 30, 34, 51, 58, 65, 81, 110, 118, 125, 142, 151, 154, 169, 176, 178, 179, 179, 218, 386, 395, 401], "ζ = 3/4*": [-7, 19, 27, 28, 30, 39, 59, 63, 88, 109, 123, 123, 147, 153, 162, 166, 172, 174, 175, 179, 218, 385, 389, 410], "ζ = 1": [-13, 16, 16, 23, 23, 34, 59, 59, 90, 106, 124, 124, 153, 153, 168, 169, 169, 169, 171, 176, 219, 384, 384, 418]}, "(ζ, ζ, 0)": {"ζ = 0": [0, 0, 0, 8, 11, 34, 41, 60, 61, 110, 127, 127, 150, 158, 158, 167, 172, 172, 174, 190, 219, 377, 395, 411], "ζ = 1/8*": [11, 16, 17, 20, 33, 33, 44, 58, 63, 113, 122, 126, 150, 151, 157, 166, 171, 176, 179, 188, 219, 380, 394, 408], "ζ = 1/4*": [16, 21, 25, 31, 32, 46, 53, 57, 73, 112, 119, 127, 145, 149, 155, 164, 168, 181, 183, 184, 219, 387, 391, 409], "ζ = 3/8*": [18, 21, 25, 30, 35, 46, 48, 60, 84, 114, 124, 127, 144, 148, 154, 163, 164, 177, 181, 186, 220, 386, 394, 418], "ζ = 1/2": [13, 24, 25, 26, 30, 44, 48, 59, 88, 117, 127, 127, 146, 146, 154, 161, 164, 173, 180, 187, 221, 384, 397, 425]}, "(0, 0, ζ)": {"ζ = 0": [0, 0, 0, 8, 8, 34, 43, 60, 60, 110, 110, 135, 150, 158, 158, 167, 172, 172, 174, 190, 219, 377, 377, 419], "ζ = 1/4*": [8, 8, 11, 11, 22, 30, 45, 59, 59, 112, 112, 133, 152, 157, 157, 167, 172, 172, 173, 188, 219, 378, 378, 419], "ζ = 1/2*": [12, 12, 18, 18, 21, 33, 58, 59, 59, 117, 117, 126, 156, 156, 158, 168, 171, 171, 172, 185, 219, 381, 381, 419], "ζ = 3/4*": [-2, 15, 15, 22, 22, 34, 59, 59, 78, 115, 121, 121, 154, 154, 164, 168, 170, 170, 171, 180, 219, 383, 383, 418], "ζ = 1": [-13, 16, 16, 23, 23, 34, 59, 59, 90, 106, 124, 124, 153, 153, 168, 169, 169, 169, 171, 176, 219, 384, 384, 418]}}, "density_of_states": {"bin_width_cm-1": 25, "percent_of_modes": [11, 14, 9, 3, 10, 8, 17, 11, 4, 0, 0, 0, 0, 0, 0, 8, 4], "percent_imaginary": 0.2}, "mean_frequency_cm-1": null, "zero_point_energy_meV_per_atom": null, "vibrational_entropy_J_per_K_mol_atoms": null, "isochoric_heat_capacity_J_per_K_mol_atoms": null}, "ground_state": {"method": "r²SCAN+rVV10", "program": "our DFT code", "energy_above_hull_meV_per_atom": 29, "magnetic_order": "none"}, "notes_on_the_results": {"notes": ["There are imaginary modes at 1 of the 4 wavevectors that were calculated. The lowest calculated mode is 13i cm⁻¹ at the zone-boundary point q = (0, 0, 1). It has 70% of its kinetic energy on Ag and 30% on Se. Ag moves furthest. So the crystal would probably distort at 0 K, unless zero-point motion prevents it. Heat can make such a structure stable, which harmonic phonons can't show.", "The sums over the modes don't count as values, since they need every mode to be real. With every imaginary mode, which is 0.2% of all, taken as a real one of the same size, the sums over the zone give a mean frequency of 144 cm⁻¹, a zero-point energy of 26.7 meV per atom, and at 298 K an entropy of 44.2 and a heat capacity of 23.5 J/(K·mol of atoms). The lowest gap in the spectrum runs from 90 to 106 cm⁻¹."]}, "run_times": {"this_property": ["Our DFT code, r²SCAN+rVV10 single point (8 atoms, 256 k-points): 17 s on 4 vCPUs (AMD EPYC).", "Our DFT code, r²SCAN+rVV10 single point, 34 runs: from 15 s (8 atoms, 256 k-points) to 42 s (16 atoms, 128 k-points) on 16 vCPUs (AMD EPYC), summing to 17 min.", "Our DFT code, r²SCAN DFPT permittivity and Born charges with their ground state (8 atoms, 200 k-points, further k-points of its own for the field's response): 39 s on 16 vCPUs (AMD EPYC).", "phonopy, phonon spectrum and thermal properties from given force constants (8 atoms): 3 s on 4 vCPUs (AMD EPYC).", "phonopy, phonon density of states from given force constants (8 atoms): 2 s on 4 vCPUs (Intel Xeon).", "phonopy, phonon dispersion from given force constants (8 atoms): 1 s on 4 vCPUs (Intel Xeon).", "Together these used 4.8 vCPU-hours."]}}